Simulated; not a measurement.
{"formula": "Ni(VO)2(PO4)2", "space_group": "P2_1/c", "property": "band gap", "method": {"name": "HSE06, without phonons or spin–orbit coupling", "program": "dft", "known_error": "In our tests on 44 magnetic insulators of 3d metals, HSE06 missed the measured gap, mostly an edge of absorption, by 0.7 eV on average, and was usually too wide."}, "notes": ["Whether the gap is direct is judged in the zone of the magnetic cell, which is twice as large as the crystal's primitive cell and folds its bands.", "Excitations within a partly filled d shell can absorb light far below this gap.", "The remaining notes are on the crystal's structure and ground state.", "r²SCAN+U can choose the wrong magnetic order, or give one to a crystal that really has none."], "values": {"band_gap_eV": 3.37, "gap_type": "indirect, but nearly direct", "least_direct_gap_eV": 3.4, "sizes_of_the_largest_moments_within_atomic_spheres_μB": {"Ni": 1.72, "V": 0.74}}, "structure": {"cell": {"a": 6.331, "b": 7.277, "c": 7.358, "beta": 89.92}, "sites": [["Ni", "2a", 0, 0, 0], ["V", "4e", 0.2568, 0.22, 0.3298], ["P", "4e", 0.2516, 0.6232, 0.127], ["O", "4e", 0.0585, 0.7469, 0.6211], ["O", "4e", 0.2224, 0.0042, 0.794], ["O", "4e", 0.2287, 0.1596, 0.1141], ["O", "4e", 0.2615, 0.5088, 0.9542], ["O", "4e", 0.4454, 0.7458, 0.1467]], "relaxed_in": "r²SCAN+U (U = 2.4 eV on Ni and 1 eV on V)", "starting_structure": "a calculated one from the Materials Project"}, "ground_state": {"method": "r²SCAN+U", "program": "dft", "energy_above_hull_meV_per_atom": 0, "band_gap_eV": 1.76, "magnetic_order": "antiferromagnetic"}, "run_times": {"this_property": ["HSE06 single point with band energies (60 atoms, 12 k-points, bands at 8 k-points, spin-polarised): 2.8 min on 32 vCPUs (AMD EPYC)."]}}